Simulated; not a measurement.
{"formula": "MoTe2", "space_group": "C2/m", "property": "one free layer's structure and bands, and the energy to peel it off the crystal", "method": {"name": "r²SCAN+rVV10", "program": "dft", "known_error": "In our tests its exfoliation energies lay within the wide scatter of measurements for three crystals and 35% under the one measurement for a fourth, and of gapless layers only graphene has been compared, whose work function it put 0.3 eV too low."}, "notes": ["The layer's values leave out spin–orbit coupling.", "The shortest contact between the crystal's layers is Te–Te.", "The layer was relaxed with about 14 Å of vacuum between its images, keeping its symmetry, and wasn't tested for distortions or unstable vibrations. Its cell is converged to about 0.3% by its stress, with any steps made between relaxations in fixed cells.", "The space group and the ground state are the bulk crystal's, as are the sizes of the errors in the later notes, though their warnings about the method hold for the layer too."], "caution": "Some of these results are doubtful; see the notes after them.", "structure": {"free_layer": {"layer_group_in_its_standard_setting": "p2_1/m11", "cell": {"a": 3.46, "b": 6.323, "gamma": 90.0}, "columns": ["element", "x", "y", "height_Å"], "atoms": [["Mo", 0.25, 0.8191, -0.093], ["Mo", 0.75, 0.1809, 0.093], ["Te", 0.75, 0.9204, -2.052], ["Te", 0.25, 0.429, -1.476], ["Te", 0.75, 0.571, 1.476], ["Te", 0.25, 0.0796, 2.052]], "relaxed_in": "r²SCAN+rVV10"}, "bulk_crystal": {"cell": {"a": 14.666, "b": 3.48, "c": 6.324, "beta": 102.8}, "sites": [["Mo", "4i", 0.2435, 0, 0.3164], ["Te", "4i", 0.1478, 0, 0.8762], ["Te", "4i", 0.3935, 0, 0.6548]], "relaxed_in": "r²SCAN+rVV10", "starting_structure": "a calculated one from the Alexandria database"}}, "values": {"exfoliation_energy_meV_per_Å2": 20.8, "exfoliation_energy_meV_per_atom": 76, "layer_band_gap_eV": 0.0, "layer_states_at_fermi_level_per_eV_per_atom": 0.17, "layer_band_overlap_eV": 0.18, "layer_work_function_eV": 4.69, "layer_magnetic_order": "none", "layer_thickness_between_outermost_nuclei_Å": 4.1, "layer_strain_when_freed_percent": {"least": -0.6, "greatest": 0.0}, "layer_spacing_in_the_crystal_Å": 7.15, "shortest_contact_between_layers_Å": 4.04}, "ground_state": {"method": "r²SCAN+rVV10", "program": "dft", "energy_above_hull_meV_per_atom": 17, "magnetic_order": "none"}, "notes_on_the_results": {"notes": ["The layer's bands overlap only slightly, and the method makes gaps too narrow, so the real layer may have one.", "The remaining notes are on the crystal's structure and ground state.", "The crystal lies 17 meV per atom above another structure of this formula, a measured one (COD 9009147) in space group P6_3/mmc."]}, "run_times": {"this_property": ["r²SCAN+rVV10 single point, 9 runs (6 atoms): from 13 s (144 k-points, spin-polarised, cell with vacuum) to 34 s (1,440 k-points) on 16 vCPUs (AMD EPYC), summing to 3.7 min.", "r²SCAN+rVV10 single point, 2 runs (6 atoms, 144 k-points, cell with vacuum): 22 to 28 s each on 4 vCPUs (AMD EPYC).", "r²SCAN+rVV10 relaxation in a fixed cell, 4 runs (6 atoms, 144 k-points, cell with vacuum): from 11 s (4 steps) to 14 s (5 steps) on 16 vCPUs (AMD EPYC), summing to 48 s.", "r²SCAN+rVV10 single point with band energies, 3 runs (6 atoms, 144 k-points, cell with vacuum): from 8 s (bands at 24 k-points) to 12 s (bands at 188 k-points) on 16 vCPUs (AMD EPYC), summing to 30 s.", "Together these used 84 vCPU-minutes."]}}